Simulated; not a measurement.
{"formula": "BaSr2CaTe4", "space_group": "P2/m", "property": "lattice thermal conductivity", "of": {"temperature_K": 300}, "method": {"name": "the phonons' Boltzmann equation with three-phonon, four-phonon and isotope scattering, and wave-like tunnelling between branches, on forces from r²SCAN+rVV10", "program": "The DFT code, phono3py 4.13 and FourPhonon 1.3, with our own scripts for the force constants", "known_error": "In our test of r²SCAN near 300 K on 44 crystals that are bonded in three dimensions, it lay typically 13% above single crystals' measured values and 50% above polycrystals', and one in ten was off by a factor of 2."}, "notes": ["Ba and Sr are ordered here on sites with like surroundings, over which a real sample may mix them at random. The conductivity is the ordered model's. Scattering by disorder is left out, so the disordered alloy's may be several times lower, above all where it mixes unlike masses.", "The conductivity is a mean over directions, for the perfect lattice as it is at 0 K, whether or not that survives to this temperature.", "The force constants were fitted to the forces in 178 randomly displaced supercells, with Born charges found by perturbation theory with r²SCAN.", "The strongest bonds set the cubic forces' share, which says little of a loosely held atom.", "The carriers' medians are weighted by the heat that each mode carries, and that of the free path needn't be the product of the other two. These medians follow whichever modes still carry the heat, so more scattering can raise them.", "Branches are counted from the lowest at each wavevector.", "The phonons' mesh has 1,377 wavevectors, and a listed mode's share of the heat is that of all its equivalent wavevectors together. The modes nearest Γ also stand for the longer waves that the mesh misses, so their shares, and those of the lowest frequencies, depend on the mesh.", "Tunnelling between branches is in the conductivity, and is left out of the shares of the heat and of the medians.", "An element's sites are numbered in the order in which the structure lists them.", "Wavevectors q are in the reciprocal axes of the conventional cell.", "The values leave out spin–orbit coupling.", "The remaining notes are on the crystal's structure and ground state.", "The gap in r²SCAN+rVV10 is typically 20 to 30% too narrow, by our tests.", "With spin–orbit coupling a gap in r²SCAN+rVV10 is usually too narrow, so it needn't be nearer the real one than the gap without."], "values": {"conductivity_W_per_m_K": 4.5, "conductivity_by_axis_W_per_m_K": {"a": 4.3, "b": 4.8, "c": 4.5}, "isotopically_pure_conductivity_W_per_m_K": 4.6, "conductivity_in_100_nm_grains_W_per_m_K": 3.0, "conductivity_by_axis_within_one_100_nm_grain_W_per_m_K": {"a": 2.9, "b": 3.2, "c": 2.9}, "frequency_below_which_heat_is_carried_in_100_nm_grains_cm-1": {"50%": 53, "90%": 93}, "percent_of_heat_by_the_lowest_three_branches_in_100_nm_grains": 53, "lattice_thermal_diffusivity_mm2_per_s": 4.1, "isochoric_heat_capacity_MJ_per_m3_K": 1.09, "heat_carriers": {"median_free_path_nm": 28, "median_speed_km_per_s": 1.7, "median_lifetime_ps": 15, "percent_of_heat_capacity_that_carries_half_the_heat": 4.0}, "frequency_below_which_heat_is_carried_cm-1": {"50%": 44, "90%": 88}, "percent_of_heat_by_frequency_cm-1": {"0 to 10": 6, "10 to 20": 15, "20 to 30": 10, "30 to 40": 12, "40 to 50": 15, "50 to 60": 13, "60 to 70": 7, "70 to 80": 5, "80 to 90": 7, "90 to 100": 4, "over 100": 5}, "percent_of_heat_by_branch": {"1": 33, "2": 17, "3": 15, "4": 5, "5": 4, "6": 2, "7 to 24": 22}, "modes_that_carry_the_most_heat": [{"branch": 1, "at": "q = (0, 1/17, 0)", "equivalent_wavevectors": 2, "frequency_cm-1": 7, "speed_km_per_s": 1.7, "lifetime_ps": 980, "percent_of_heat": 2.3}, {"branch": 1, "at": "q = (0, 1/17, 1/9)", "equivalent_wavevectors": 4, "frequency_cm-1": 11, "speed_km_per_s": 1.7, "lifetime_ps": 520, "percent_of_heat": 2.2}, {"branch": 1, "at": "q = (1/9, 1/17, 0)", "equivalent_wavevectors": 4, "frequency_cm-1": 11, "speed_km_per_s": 1.7, "lifetime_ps": 490, "percent_of_heat": 2.1}, {"branch": 1, "at": "q = (1/9, 0, −1/9)", "equivalent_wavevectors": 2, "frequency_cm-1": 10, "speed_km_per_s": 1.7, "lifetime_ps": 730, "percent_of_heat": 1.9}, {"branch": 2, "at": "q = (1/9, 0, −1/9)", "equivalent_wavevectors": 2, "frequency_cm-1": 10, "speed_km_per_s": 1.7, "lifetime_ps": 730, "percent_of_heat": 1.9}, {"branch": 3, "at": "q = (0, 0, 1/9)", "equivalent_wavevectors": 2, "frequency_cm-1": 17, "speed_km_per_s": 3.5, "lifetime_ps": 140, "percent_of_heat": 1.4}, {"branch": 3, "at": "q = (1/9, 0, 0)", "equivalent_wavevectors": 2, "frequency_cm-1": 16, "speed_km_per_s": 3.4, "lifetime_ps": 130, "percent_of_heat": 1.3}, {"branch": 1, "at": "q = (1/9, 1/17, 1/9)", "equivalent_wavevectors": 4, "frequency_cm-1": 15, "speed_km_per_s": 1.7, "lifetime_ps": 300, "percent_of_heat": 1.0}], "heat_capacity_weighted_anharmonic_linewidth_percent_of_frequency": 1.5, "cubic_forces_at_classical_thermal_displacements_percent_of_harmonic": 20, "four_phonon_percent_of_heat_carrying_phonons_scattering": 11, "tunnelling_percent_of_conductivity": 4}, "structure": {"cell": {"a": 8.187, "b": 4.727, "c": 8.194, "beta": 109.44}, "sites": [["Ba", "1a", 0, 0, 0], ["Sr", "1e", 0.5, 0.5, 0], ["Sr", "1g", 0.5, 0, 0.5], ["Ca", "1f", 0, 0.5, 0.5], ["Te", "2m", 0.2461, 0, 0.7374], ["Te", "2n", 0.2547, 0.5, 0.2632]], "relaxed_in": "r²SCAN+rVV10", "starting_structure": "a calculated one from the Alexandria database"}, "ground_state": {"method": "r²SCAN+rVV10", "program": "dft", "energy_above_hull_meV_per_atom": 29, "magnetic_order": "none"}, "notes_on_the_results": {"notes": ["The conductivity would be 15% higher without four-phonon scattering, and unchanged in the relaxation-time approximation.", "Our own correction for the longest sound waves, which phono3py's mesh samples poorly, gives 7% of the conductivity.", "The grains' walls are taken to scatter every phonon. The conductivity in grains includes 0.17 W/(m K) of tunnelling, which was calculated again with the walls' scattering added to the modes' widths. The values by axis within one grain include tunnelling.", "Tunnelling isn't calculated again for the mean values without four-phonon scattering and with one isotope of each element, but is held at 0.16 W/(m K).", "By the fitted force constants, the lowest optical mode at Γ is 48 cm⁻¹, with 62% of its kinetic energy on Te (41% on Te1 and 21% on Te2), 18% on Sr (11% on Sr1) and 16% on Ba; and the lowest mode of the waves that double the cell, at q = (1/2, 0, 1/2), is 34 cm⁻¹, moving the atoms mostly along b, with 51% of its kinetic energy on Te (51% on Te2), 31% on Ba and 18% on Sr (18% on Sr2). Under 40 cm⁻¹ the fit can be off by tens of cm⁻¹, and can hide a weak instability. A mode can be low because its atoms are heavy, so these shares needn't show which atom is held most loosely.", "A separate calculation of its harmonic spectrum, by frozen waves, found no imaginary mode at its own wavevectors."]}, "run_times": {"this_property": ["Drawing of randomly displaced supercells: 1 s on 4 vCPUs (AMD EPYC).", "r²SCAN+rVV10 single point, 116 runs: from 6 s (32 atoms, 2×2×2 k-mesh) to 24 s (40 atoms, 2×2×2 k-mesh) on 16 vCPUs (AMD EPYC), summing to 25 min.", "r²SCAN+rVV10 single point, 66 runs: from 18 s to 29 s (both of those: 24 atoms, 2×2×2 k-mesh) on 4 vCPUs (AMD EPYC), summing to 26 min.", "r²SCAN DFPT permittivity and Born charges with their ground state (8 atoms, 54 k-points, further k-points of its own for the field's response): 51 s on 16 vCPUs (AMD EPYC).", "phono3py and FourPhonon, phonon Boltzmann transport with three-phonon scattering and randomly sampled four-phonon processes, after a fit of force constants to given forces (8 atoms, 1,377 three-phonon q-points): 5.7 min on 16 vCPUs (AMD EPYC).", "Together these used 10 vCPU-hours."]}}